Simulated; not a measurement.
{"formula": "Co3B", "space_group": "Cmcm", "property": "relaxed structure and formation energy", "method": {"name": "r²SCAN", "program": "dft", "known_error": "On magnetic metals in our tests, it missed measured formation enthalpies by 0.08 eV per atom and volumes by 2% on average. Its competing phases and elements may have used one too. Put on one zero, their energies agreed within 0.13 meV per atom in nine of ten, but about one magnetic run in fifty ended in another state."}, "notes": ["A learned potential took the relaxation's first steps, and DFT finished it. No distortion of lower symmetry was looked for, except any that an order of spins or orbitals brings, so the crystal may be unstable against one.", "The hull is built from a list of measured and predicted phases of these elements, in the same method. Most of those were relaxed by a learned potential and then loosely by DFT, which in a few left the potential's cell as it was.", "In our tests the cohesive energies of 22 transition metals missed by 0.4 eV per atom on average, and a compound carries its elements' errors in proportion.", "The states at the Fermi level are averaged over about 0.1 eV.", "A label such as Co1 counts that element's sites, in the structure's order.", "r²SCAN puts the magnetic metals Cr, Fe and Co too low in energy beside many of their compounds, so one that has been made can seem unstable, most of all where that element is among its competing phases. In our tests, the formation energies of CoSb, Co₂P, Zr₂Co, HfCo₂, FeGe, FeSi and Cr₃Si lay about 0.1 to 0.2 eV per atom above measured ones, but those of Pt's alloys with Cr or Fe (CrPt₃, FePt, FePt₃ and Fe₃Pt) lay about as far below.", "r²SCAN can give a metal moments that are too large, or that the real one lacks, and can choose the wrong order."], "structure": {"cell": {"a": 2.686, "b": 8.27, "c": 6.615}, "sites": [["Co", "4c", 0, 0.0712, 0.25], ["Co", "8f", 0, 0.3639, 0.0601], ["B", "4c", 0, 0.7596, 0.25]], "relaxed_in": "r²SCAN", "before_relaxation": {"source": "a calculated one from the Alexandria database", "space_group": "Cmcm", "cell": {"a": 2.666, "b": 8.325, "c": 6.716}, "sites": [["Co", "4c", 0, 0.0732, 0.25], ["Co", "8f", 0, 0.3646, 0.0614], ["B", "4c", 0, 0.7602, 0.25]]}}, "values": {"formation_energy_eV_per_atom": -0.099, "energy_above_hull_meV_per_atom": 44, "cohesive_energy_eV_per_atom": 5.19, "band_gap_eV": 0.0, "states_at_fermi_level_per_eV_per_atom": 0.8, "unenhanced_sommerfeld_coefficient_mJ_per_K2_per_mol_of_atoms": 1.87, "density_g_per_cm3": 8.48, "volume_Å3_per_atom": 9.18, "magnetic_order": "ferromagnetic", "kind_of_order_is_decided_in_this_method": true, "net_moment_μB_per_formula_unit": 4.3, "dimensions_of_bonding": 3, "is_polar": false, "nearest_neighbours_Å": {"Co–B": 2.03}, "neighbours": {"Co1": "3 B (2 at 2.06 and 1 at 2.58 Å, the nearest two 82° apart) and 12 Co (8 at 2.51, 2 at 2.69 and 2 at 2.73 Å)", "Co2": "3 B (2 at 2.03 and 1 at 2.29 Å, the nearest two 83° apart) and 11 Co at 2.39 to 2.73 Å", "B": "9 Co (8 at 2.03 to 2.29 and 1 at 2.58 Å)"}, "lowest_mixture_of_other_formulas": [{"formula": "CoB", "space_group": "Pnma", "share_of_atoms": 0.5, "formation_energy_eV_per_atom": -0.287, "structure_is_from": "the Materials Project"}, {"formula": "Co", "share_of_atoms": 0.5}], "energy_above_that_mixture_meV_per_atom": 44}, "measured": ["Measured on Co3B (Pnma): Sommerfeld coefficient 5.287 mJ/(K²·mol of atoms).", "Measured on Co3B (Pnma): band gap 0 eV (a metal, no gap).", "Measured on Co3B (Pnma): density 8.131 g/cm³ (X-ray).", "Measured on Co3B (orthorhombic, Pnma): density 8.13 g/cm³.", "Measured on Co3B (Fe3C type, Pnma): saturation moment per atom 0.833 μB.", "Measured on Co3B (Pnma): saturation moment per atom 0.84 μB (printed per 3d atom).", "Measured on Co3B (Fe3C type, Pnma): saturation moment per atom 0.84 μB (bulk magnetic measurements).", "Measured on Co3B (Pnma): volume 9.54 Å³/atom (diffraction)."], "notes_on_the_results": {"notes": ["The formation energy is relative to ferromagnetic fcc Co (lower in r²SCAN than its usual form) and α-rhombohedral B.", "Another structure of this formula, a measured one (COD 1008999) in space group Pnma, lies 8 meV per atom below the crystal. That structure has a formation energy of −0.107 eV per atom and 9.2 Å³ per atom, and is listed with 16 atoms in its primitive cell. On its own mesh of k-points, that structure's gap is zero in r²SCAN."]}, "run_times": {"relaxation_and_ground_state": ["The learned potential PET-OMat, first guess at the structure, which DFT may not use (8 atoms): 7 s on 4 vCPUs (AMD EPYC).", "r²SCAN single point, 7 runs (8 atoms): from 9 s (144 k-points, spin-polarised) to 49 s (600 k-points, spin-polarised, light settings) on 4 vCPUs (AMD EPYC), summing to 2.7 min.", "r²SCAN single point, 11 runs (spin-polarised): from 11 s (8 atoms, 1,176 k-points) to 20 s (16 atoms, 324 k-points, light settings) on 16 vCPUs (AMD EPYC), summing to 2.7 min.", "r²SCAN relaxation, 4 runs (spin-polarised): from 15 s (8 atoms, 576 k-points, 5 steps) to 33 s (16 atoms, 252 k-points, 7 steps) on 16 vCPUs (AMD EPYC), summing to 89 s.", "r²SCAN single point with band energies (8 atoms, 1,176 k-points, bands at 468 k-points, spin-polarised): 18 s on 16 vCPUs (AMD EPYC).", "Together these used 83 vCPU-minutes."]}}